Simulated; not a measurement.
{"subject": "Segregation of Cl in place of Si to the metastable form of the coincidence interface of C54 TiSi2(001) with N-terminated wurtzite AlN(000-1)", "series": ["Guests in place of Si at the metastable form of the coincidence interface of C54 TiSi2(001) with N-terminated wurtzite AlN(000-1), in which the guest changes", "Cl in place of Si at the interfaces of TiSi2 (C54), in which the other material or the faces that meet changes"], "method": "Plane-wave PAW r²SCAN, at a cutoff of 510 eV, with no spin–orbit coupling, zero-point energy or entropy. The periodic cell has 153 sites and one guest for every 0.79 nm² of the interface, 9.5 Å from its images. Its size is fixed, and its second interface, whose atoms are held, is 14.9 Å away across the TiSi2. The learned potential PET-MAD proposed forms at the interface from 76 starts. r²SCAN relaxed 7 of those forms, mostly the likeliest to be lowest. The perfect crystal, in a cell of 96 sites, was searched likewise. Throughout, the perfect crystal included, the guest replaces one Si atom. It may prefer another sort of site, which isn't compared here. A guest beside a vacancy wasn't tried, and a large one may lie lower there. Nor was it tried on the sites of the AlN or inside that, where it may lie lower. Relaxations ran to 0.015 eV/Å, looser than the program's default, on 6 k-points with a Gaussian smearing of 0.25 eV. Each energy is a single point on 31 k-points, at a smearing of 0.15 eV, with a search for lower electronic states, extrapolated to no smearing. In those the program solves a few k-points and interpolates to the rest, which isn't its default, and the search's trials take a coarser mesh. The other cells' meshes are about as dense. The other methods are such single points on r²SCAN's lowest structures, scaled to their own volume of TiSi2: PBEsol (480 eV, lengths × 0.996) and RPBE (480 eV, lengths × 1.0114). Neighbours are an element's atoms up to 1.25 times as far as its nearest. A segregation energy is a form's energy less that of the guest's lowest form in the perfect crystal, so a negative one means that the interface binds it. Whether the guest would dissolve or precipitate isn't tested.", "known_errors": "In our tests on 6 cases at interfaces, twice the area moved the lowest segregation energy by 0.04 eV on average (8% of the mean size, and at most 0.11 eV), and the change in the work of separation by 0.07 eV on average (8% of the mean size, and at most 0.18 eV). Harder searches on other potentials found a form over 0.05 eV lower, in the bulk or at the interface, in none of 20 random cases, and on the faces in 4 of 20. None of those tests had a compound wire or SiO2. ", "lab_check": "Too few measurements could be compared to pass or fail our segregation energies at interfaces. Against the only one, a loosely measured enthalpy at Al's interface with Al₂O₃, r²SCAN bound the guest too weakly, by 57% of the measured size.", "clean_interface": {"method": "r²SCAN", "surface_cells_of_wire_and_partner": [4, 9], "angle_between_their_shortest_lattice_vectors_deg": 0.1, "wire_strain_percent": 0, "partner_principal_strains_percent": [2.5, 1.9], "wire_thickness_A": 14.9, "partner_thickness_A": 10.2, "wire_atoms_in_a_full_layer": 12, "wire_atoms_added_at_the_interface": -3, "wires_outer_layers": [{"atoms": 9, "spacing_from_the_partners_first_layer_A": 1.87}], "pairs_across_the_interface": {"Si-Al": {"shortest_A": 2.66, "within_2.78_A": {"pairs_per_nm2": 3.8, "mean_A": 2.71}}, "Si-N": {"shortest_A": 1.8, "within_2.18_A": {"pairs_per_nm2": 7.6, "mean_A": 1.87}}, "Ti-Al": {"shortest_A": 2.87, "within_3.37_A": {"pairs_per_nm2": 10.2, "mean_A": 3.08}}, "Ti-N": {"shortest_A": 2.07, "within_2.77_A": {"pairs_per_nm2": 3.8, "mean_A": 2.09}}}, "work_of_separation_J_m2": 3.41, "parted_face": "The faces keep the interface's own arrangement or number of atoms, so they aren't both perfect.", "work_of_adhesion_against_a_perfect_face_J_m2": 3.21, "work_of_parting_one_layer_within_the_wire_J_m2": 2.77, "found_by": "learned potentials' searches over translations and the number of the wire's formula units, with the lowest forms relaxed in r²SCAN. The orientation and termination were chosen, and the interface was kept sharp."}, "doubts": ["Some of these results are doubtful; see the notes after them."], "in_the_perfect_crystal": [{"form": "in place of Si", "r²SCAN": {"site_without_the_guest": {"neighbours": "5 Si at a mean 2.66 Å and 5 Ti at a mean 2.67 Å", "Voronoi_volume_A3": 13.9}, "guest_to_neighbours_A": {"Ti": [2.49, 2.5, 2.67, 2.67, 2.75], "Si": [2.79, 2.79, 2.79, 2.94, 2.94, 3.22, 3.22, 3.24, 3.24]}, "guest_Voronoi_volume_A3": 14.9, "largest_move_of_the_host_A": 0.28, "guest_Bader_charge_e": -0.83}}], "at_the_interface": [{"form": "in place of Si, 1.0 Å from the plane (the roomiest site)", "such_places_per_nm2": 1.27, "r²SCAN": {"site_without_the_guest": {"neighbours": "1 N at a mean 1.86 Å and 2 Si at a mean 2.64 Å", "Voronoi_volume_A3": 17.3}, "guest_off_that_site_A": 1.11, "guest_to_neighbours_A": {"Ti": [2.32, 2.47], "Al": [2.67], "N": [2.73, 3.03, 3.17], "Si": [3.02, 3.06, 3.2, 3.34, 3.4, 3.64]}, "guest_Voronoi_volume_A3": 19.8, "largest_move_of_the_host_A": 0.63, "guest_Bader_charge_e": -0.76, "segregation_energy_eV": -2.0}}, {"form": "in place of Si, 1.1 Å from the plane", "such_places_per_nm2": 1.27, "r²SCAN": {"site_without_the_guest": {"neighbours": "1 N at a mean 1.92 Å, 2 Si at a mean 2.55 Å and 4 Ti at a mean 2.83 Å", "Voronoi_volume_A3": 16.4}, "guest_off_that_site_A": 1.18, "guest_to_neighbours_A": {"Ti": [2.41, 2.45, 2.49], "Si": [2.7, 3.04, 3.19], "N": [2.87, 2.93, 3.08], "Al": [3.08, 3.25, 3.41]}, "guest_Voronoi_volume_A3": 18.5, "largest_move_of_the_host_A": 0.56, "guest_Bader_charge_e": -0.78, "segregation_energy_eV": -1.53}}, {"form": "in place of Si, 1.2 Å from the plane", "such_places_per_nm2": 1.27, "r²SCAN": {"site_without_the_guest": {"neighbours": "1 N at a mean 1.90 Å and 3 Si at a mean 2.52 Å", "Voronoi_volume_A3": 15.6}, "guest_off_that_site_A": 1.31, "guest_to_neighbours_A": {"Ti": [2.39, 2.43, 2.53], "Si": [2.54, 3.13], "Al": [2.73], "N": [2.86, 2.91, 3.14]}, "guest_Voronoi_volume_A3": 17.7, "largest_move_of_the_host_A": 0.88, "guest_Bader_charge_e": -0.8, "segregation_energy_eV": -1.52}}, {"form": "in place of Si, 0.8 Å from the plane", "such_places_per_nm2": 1.27, "r²SCAN": {"site_without_the_guest": {"neighbours": "1 N at a mean 1.87 Å and 3 Si at a mean 2.61 Å", "Voronoi_volume_A3": 16.0}, "guest_off_that_site_A": 0.58, "guest_to_neighbours_A": {"Ti": [2.48, 2.61], "Si": [2.58, 3.07], "N": [2.66], "Al": [3.1, 3.22, 3.3]}, "guest_Voronoi_volume_A3": 20.1, "largest_move_of_the_host_A": 0.8, "guest_Bader_charge_e": -0.76, "segregation_energy_eV": -1.26}}, {"form": "in place of Si, 1.1 Å from the plane", "such_places_per_nm2": 1.27, "r²SCAN": {"site_without_the_guest": {"neighbours": "1 N at a mean 1.86 Å and 3 Si at a mean 2.50 Å", "Voronoi_volume_A3": 15.5}, "guest_off_that_site_A": 0.69, "guest_to_neighbours_A": {"Ti": [2.38], "N": [2.72, 3.18, 3.35], "Si": [2.75, 2.92, 3.03, 3.29], "Al": [2.78, 3.47]}, "guest_Voronoi_volume_A3": 20.9, "largest_move_of_the_host_A": 0.9, "guest_Bader_charge_e": -0.74, "segregation_energy_eV": -1.03}}, {"form": "off its site, 1.4 Å from the plane, with one Si site left empty 1.9 Å away", "such_places_per_nm2": 1.27, "r²SCAN": {"site_without_the_guest": {"neighbours": "5 Si at a mean 2.64 Å and 4 Ti at a mean 2.72 Å", "Voronoi_volume_A3": 15.2}, "guest_off_that_site_A": 1.9, "guest_to_neighbours_A": {"Ti": [2.35, 2.4], "Si": [2.48, 2.66, 3.05, 3.1], "Al": [2.81], "N": [2.82, 3.05, 3.16]}, "guest_Voronoi_volume_A3": 17.9, "largest_move_of_the_host_A": 0.67, "guest_Bader_charge_e": -0.82, "segregation_energy_eV": -0.21}}, {"form": "in place of Si, 3.1 Å from the plane (the tightest site)", "such_places_per_nm2": 1.27, "r²SCAN": {"site_without_the_guest": {"neighbours": "5 Si at a mean 2.71 Å and 6 Ti at a mean 2.63 Å", "Voronoi_volume_A3": 13.5}, "guest_to_neighbours_A": {"Ti": [2.44, 2.49, 2.54, 2.62, 2.66, 2.73], "Si": [2.78, 2.84, 2.87, 2.9, 3.03, 3.25, 3.26]}, "guest_Voronoi_volume_A3": 14.2, "largest_move_of_the_host_A": 0.31, "guest_Bader_charge_e": -0.9, "segregation_energy_eV": -0.16}}], "lowest_form": {"segregation_energy_eV": {"r²SCAN": -2.0, "PBEsol": -1.61, "RPBE": -1.96}, "agreement": "The methods agree on the sign. In r²SCAN, PBEsol and RPBE the interface binds the guest. They span 0.39 eV, or 19% of the largest."}, "cohesion": {"method": "The cell is parted between its two materials by 13 Å of vacuum, with a dipole correction, and relaxed. The change in the work of separation is the guest's energy on the faces less that in its lowest form at the interface (Rice and Wang's measure), so a positive one strengthens it and a negative one embrittles it. This is ideal brittle parting, with no plasticity, and it matters only as far as the guest gathers there. r²SCAN relaxed 5 forms on the faces, all but one from the potential. The two materials stay joined at the cell's second interface.", "lab_check": "This sort missed its lab check, of the sign of a guest's effect on adhesion. With the guest in the lowest form that counted on either face, r²SCAN (in some cases r²SCAN+rVV10) had the right sign in 12 of 13 cases where it lowers a measured adhesion, and in 6 of 11 where it raises one (3 of 11 before we found values on oxides' faces unsound, and stopped counting them). With the guest kept on the wire's face those were 9 of 13 and 9 of 11. Most of the measurements are loose, and a bare face can be far more reactive than a real one.", "doubts": ["Some of these results are doubtful; see the notes after them."], "with_the_guest_on_the_face_of_the_wire": {"form": "in place of Si, 0.2 Å beneath the outermost plane of the face of TiSi2", "r²SCAN": {"site_without_the_guest": {"neighbours": "3 Si at a mean 2.70 Å and 3 Ti at a mean 2.74 Å"}, "guest_off_that_site_A": 1.09, "guest_to_neighbours_A": {"Ti": [2.46, 2.51, 2.78]}, "largest_move_of_the_host_A": 2.26, "guest_Bader_charge_e": -0.77, "change_in_work_function_eV": -0.02, "segregation_energy_eV": -3.8}, "change_in_work_of_separation_eV_per_guest": {"r²SCAN": -1.8, "PBEsol": -1.79, "RPBE": -1.75}}, "with_the_guest_on_the_face_of_the_other_material": {"form": "1.9 Å beyond the outermost plane of the face of AlN, with one Si site left empty on the other face", "r²SCAN": {"site_without_the_guest": {"neighbours": "3 Si at a mean 2.47 Å and 3 Ti at a mean 2.74 Å"}, "guest_to_neighbours_A": {"N": [1.8]}, "largest_move_of_the_host_A": 1.11, "guest_Bader_charge_e": -0.08, "change_in_work_function_eV": 0.0}}, "notes_on_the_results": {"doubts": ["In r²SCAN, PBEsol and RPBE, on the faces, the cell without the guest is magnetic, and the guest can change its moments.", "The clean TiSi2 parts more easily within itself, so this isn't where the joint would break, and its own atoms may also gain by staying on the other face.", "So its faces are metastable, and the value of a guest that disturbs them is unsure by up to about 0.4 eV."]}}, "structure": {"about": "The lowest form at the interface, relaxed in r²SCAN, in Å, from the guest outwards. The interface is normal to z.", "cell": [[9.515, 0.0, 0.0], [4.715, 8.265, 0.0], [0.858, 1.584, 25.104]], "atoms": "Cl 0.00 0.00 0.00; Ti -0.34 -0.73 -2.17; Ti 0.89 -2.30 0.00; Al 0.86 -0.16 2.52; N -0.75 0.75 2.52; Si -0.40 2.15 -2.09; N 0.88 -2.01 2.10; Si 2.13 0.60 -2.11; N 2.49 0.78 1.81; Si 2.95 1.23 0.05; Si -1.93 -2.73 0.09; Al -2.30 -0.22 2.49; Si -2.70 0.62 -1.98; Ti 0.16 3.57 -0.02; N -2.31 -2.09 1.82; Si 2.08 -2.07 -2.15; Al -0.75 2.56 2.67; Si -2.73 -1.91 -1.98; Al -0.68 -2.96 2.52; Si -0.26 -3.36 -2.06; N 0.77 3.46 1.97; Si -4.14 1.05 0.05; Al 2.40 2.60 2.49; N -3.87 0.72 1.86; Ti 0.86 1.34 -4.16; Ti 2.09 3.42 -1.95; Si -1.57 0.00 -4.23; N 0.95 -0.20 4.45; Si 0.93 -1.39 -4.25; Si -2.36 3.90 0.43; Al 2.42 -2.89 2.64; Al 4.03 -0.17 2.49; N -2.35 3.50 2.18; Ti -2.74 3.39 -1.98; Ti 4.38 -0.64 -1.84; Al -0.75 0.71 4.74; N -2.42 -0.26 4.41; Ti -1.52 -2.72 -4.16; Si -1.50 2.78 -4.18; Si 3.28 -0.04 -4.17; N -0.75 2.64 4.54; Si 4.41 2.11 -2.15; N -0.73 -2.94 4.43; Al 0.86 -2.00 4.97; Al -3.90 -2.97 2.49; Ti 4.30 3.49 0.04; Al 2.46 0.74 5.01; N 2.41 2.55 4.41; N 4.04 3.46 2.08; Si -3.88 -1.32 -4.14; Ti -3.87 1.38 -4.18; Al -2.32 -2.03 4.98; N 2.46 -2.93 4.51; Si 0.88 -4.13 -4.17; N 4.02 -0.16 4.39; Si 3.24 2.78 -4.17; Al 0.85 3.49 4.99; N -5.49 -2.00 2.03; Si -5.77 -2.36 0.23; Si -4.98 -3.37 -2.09; Si 0.82 -0.01 -6.32; Al -3.92 0.70 5.03; Al -2.35 3.49 5.01; N -3.89 -2.95 4.40; Si -1.47 -1.35 -6.31; Al 5.59 2.53 2.60; Ti -1.52 1.39 -6.34; N -0.75 0.70 6.79; Si 0.88 2.77 -6.29; Ti 0.89 -2.77 -6.34; Si -3.87 -4.16 -4.15; N 0.85 -2.02 6.86; Ti 3.24 1.39 -6.29; Si 3.28 -1.36 -6.31; Al 4.00 3.47 4.97; N 2.46 0.74 6.93; Si -3.91 -0.01 -6.30; Al 0.83 -0.18 7.38; N -2.30 -2.02 6.87; N 5.59 2.53 4.47; Al -5.46 -2.00 4.96; Si -1.52 -4.13 -6.29; N 0.87 3.48 6.87; Al -2.30 -0.19 7.42; Al -0.75 2.53 7.32; Ti -3.87 -2.76 -6.27; Al -0.72 -2.94 7.39; N -3.92 0.73 6.93; Ti -6.22 -2.75 -4.22; N -2.36 3.48 6.89; Al 2.45 -2.93 7.33; Al 2.43 2.57 7.47; Si -0.29 0.73 -8.46; Al 4.03 -0.19 7.49; Ti 2.07 -0.69 -8.42; Si -0.35 -2.07 -8.44; N 4.01 3.47 6.90; Al -3.88 -2.94 7.36; Ti -2.70 -0.67 -8.43; Si 2.01 2.06 -8.42; Si 5.65 2.78 -6.31; N -5.46 -1.99 6.85; Ti -0.33 3.43 -8.44; Si -2.76 2.08 -8.47; N 0.85 -0.20 9.31; Si 2.12 -3.46 -8.47; Si -2.65 -3.42 -8.42; Si 4.46 0.73 -8.38; N -0.75 2.55 9.22; N -2.32 -0.20 9.35; Al 5.60 2.57 7.47; N -0.71 -2.93 9.29; Si -6.28 -4.15 -6.33; Al -0.73 0.76 9.87; N 2.44 -2.93 9.20; Si -5.09 -2.12 -8.39; N 2.41 2.57 9.43; Al 0.89 -2.04 9.82; Ti 4.41 3.46 -8.42; N 4.02 -0.21 9.44; Al 2.39 0.71 9.97; Al -2.33 -2.06 9.86; N -3.88 -2.95 9.21; Al 0.75 3.53 9.86; Ti -0.33 -0.69 -10.58; Al -2.25 3.54 9.85; Si 2.06 0.71 -10.53; Al -3.89 0.73 10.01; Si -0.40 2.06 -10.63; Si -2.64 0.72 -10.58; Si 2.04 -2.08 -10.53; Si -2.74 -2.07 -10.54; Si -0.26 -3.42 -10.56; N 5.61 2.58 9.42; Al 4.00 3.54 9.96; Ti 2.04 3.46 -10.57; Al -5.48 -2.14 9.85; Ti -2.71 3.45 -10.69; Si 4.41 2.05 -10.52; Ti -5.07 -0.69 -10.43; Si -5.02 -3.42 -10.58; Si -0.73 1.50 12.33; Ti -0.66 -1.14 12.47; Si 1.88 0.31 12.45; Si 1.56 -2.51 12.34; Si -0.71 4.39 12.05; Si -3.13 0.29 12.47; Ti 1.77 2.95 12.41; Si -2.95 -2.48 12.33; Si 3.30 -0.01 -12.52; Ti 4.10 -1.10 12.46; Ti -3.08 2.96 12.47; Si 4.09 4.22 12.44"}, "notes_on_the_results": {"doubts": ["The clean interface is only metastable. "]}, "run_times": ["relaxations with the learned potential PET-MAD, which propose the guest's sites, 3 runs (96 to 153 atoms): 51 to 809 s each on 16 vCPUs (AMD EPYC, Intel Xeon).", "r²SCAN relaxation, 16 runs (96 to 153 atoms): 71 to 779 s each on 8 vCPUs (AMD EPYC, Intel Xeon).", "r²SCAN single point, with a search for lower electronic states, in the DFT code, 2 runs (96 atoms): 318 to 926 s each on 8 vCPUs (AMD EPYC, Intel Xeon).", "PBEsol stresses of the perfect crystal, for its lattice, in the DFT code (6 atoms): 76 s on 16 vCPUs (AMD EPYC).", "PBEsol single point, with a search for lower electronic states, in the DFT code, 2 runs (96 atoms): 182 to 199 s each on 8 vCPUs (AMD EPYC).", "RPBE stresses of the perfect crystal, for its lattice, in the DFT code (6 atoms): 59 s on 16 vCPUs (AMD EPYC).", "RPBE single point, with a search for lower electronic states, in the DFT code, 2 runs (96 atoms): 148 to 330 s each on 8 vCPUs (AMD EPYC, Intel Xeon).", "r²SCAN single point, with a search for lower electronic states, in the DFT code, 8 runs (153 atoms): 517 to 2,429 s each on 16 vCPUs (AMD EPYC, Intel Xeon).", "PBEsol single point, with a search for lower electronic states, in the DFT code, 4 runs (153 atoms): 28 to 86 s each on one H100.", "PBEsol single point, with a search for lower electronic states, in the DFT code, 2 runs (153 atoms): 21 to 70 s each on one H200.", "RPBE single point, with a search for lower electronic states, in the DFT code, 4 runs (153 atoms): 24 to 65 s each on one H100.", "RPBE single point, with a search for lower electronic states, in the DFT code, 2 runs (153 atoms): 19 to 52 s each on one H200.", "r²SCAN relaxation (153 atoms): 28 s on one H200.", "r²SCAN relaxation, 10 runs (153 atoms): 26 to 70 s each on one H100.", "r²SCAN single point, with a search for lower electronic states, in the DFT code (153 atoms): 115 s on one H200.", "r²SCAN single point, with a search for lower electronic states, in the DFT code, 3 runs (153 atoms): 152 to 220 s each on one H100."]}